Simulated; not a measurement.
{"formula": "Rb2NaInBr6", "space_group": "I4/m", "property": "relaxed structure and formation energy", "method": {"name": "r²SCAN+rVV10", "program": "dft"}, "notes": ["A learned potential took the relaxation's first steps, and DFT finished it. No distortion of lower symmetry was looked for, except any that an order of spins or orbitals brings, so the crystal may be unstable against one.", "The hull is built from a list of measured and predicted phases of these elements, in the same method. Most of those were relaxed by a learned potential and then loosely by DFT, which in a few left the potential's cell as it was.", "A label such as Br1 counts that element's sites, in the structure's order.", "The formation energy is relative to bcc Rb, bcc Na, fcc In and solid Br₂.", "The gap of a halide in r²SCAN+rVV10 is typically 25 to 35% too narrow, by our tests."], "values": {"formation_energy_eV_per_atom": -1.59, "energy_above_hull_meV_per_atom": 6, "cohesive_energy_eV_per_atom": 3.02, "band_gap_eV": 2.87, "gap_is_direct": true, "least_direct_gap_eV": 2.87, "density_g_per_cm3": 4.04, "volume_Å3_per_atom": 32.4, "magnetic_order": "none", "dimensions_of_bonding": 3, "is_polar": false, "nearest_neighbours_Å": {"In–Br": 2.67, "Na–Br": 2.84, "Rb–Br": 3.49}, "neighbours": {"Rb": "8 Br (4 at 3.49 and 4 at 3.79 Å) [4 more Br at 4.35 Å]", "Na": "6 Br (4 at 2.84 and 2 at 2.94 Å) [NaBr₆ octahedron]", "In": "6 Br (4 at 2.67 and 2 at 2.70 Å) [InBr₆ octahedron]", "Br1": "1 In at 2.70 Å, 1 Na at 2.94 Å and 4 Rb at 3.79 Å", "Br2": "1 In at 2.67 Å, 1 Na at 2.84 Å and 2 Rb at 3.49 Å"}, "lowest_mixture_of_other_formulas": [{"formula": "Rb3In2Br9", "space_group": "P6_3/mmc", "share_of_atoms": 0.467, "formation_energy_eV_per_atom": -1.471, "structure_is_from": "Alexandria"}, {"formula": "Rb3InBr6", "space_group": "Pnma", "share_of_atoms": 0.333, "formation_energy_eV_per_atom": -1.648, "structure_is_by_analogy": true}, {"formula": "NaBr", "space_group": "Fm-3m", "share_of_atoms": 0.2, "formation_energy_eV_per_atom": -1.8, "structure_is_from": "the Materials Project"}], "energy_above_that_mixture_meV_per_atom": 6}, "structure": {"cell": {"a": 7.581, "c": 11.276}, "sites": [["Rb", "4d", 0, 0.5, 0.25], ["Na", "2a", 0, 0, 0], ["In", "2b", 0, 0, 0.5], ["Br", "4e", 0, 0, 0.2604], ["Br", "8h", 0.1994, 0.3174, 0]], "relaxed_in": "r²SCAN+rVV10", "before_relaxation": {"source": "a calculated one from the Open Quantum Materials Database", "space_group": "I4/m", "cell": {"a": 7.77, "c": 11.411}, "sites": [["Rb", "4d", 0, 0.5, 0.25], ["Na", "2a", 0, 0, 0], ["In", "2b", 0, 0, 0.5], ["Br", "4e", 0, 0, 0.2609], ["Br", "8h", 0.2047, 0.3158, 0]]}}, "notes_on_the_results": {"notes": ["Through its 6 Br, Na shares corners with 6 In. Through its 6 Br, In shares corners with 6 Na. That count leaves out Rb.", "Another structure of this formula, one from Alexandria in space group P2_1/c, lies 4 meV per atom below the crystal, which counts as a tie, and has nearly the same volume.", "No moments survive from a start with parallel spins.", "The band gap is direct, at Γ."], "on_the_method": {"known_error": "On compounds with a large volume per atom in our tests, it missed measured formation enthalpies by 0.06 eV per atom and volumes by 1.7% on average. Its competing phases and elements may have used any of our builds. Put on one zero, their energies agreed within 0.13 meV per atom in nine of ten, but about one magnetic run in fifty ended in another state."}}, "run_times": {"relaxation_and_ground_state": ["The learned potential PET-MAD, first guess at the structure, which DFT may not use (10 atoms): 11 s on 4 vCPUs (AMD EPYC).", "r²SCAN+rVV10 single point, 2 runs (10 atoms): 14 s (3×3×3 k-mesh, spin-polarised) and 14 s (5×5×5 k-mesh) on 4 vCPUs (Intel Xeon).", "r²SCAN+rVV10 relaxation (10 atoms, 3×3×3 k-mesh, 5 steps): 20 s on 4 vCPUs (Intel Xeon).", "r²SCAN+rVV10 single point with band energies (10 atoms, 3×3×3 k-mesh, bands at 53 k-points): 6 s on 16 vCPUs (Intel Xeon).", "r²SCAN+rVV10 single point with band energies (10 atoms, 3×3×3 k-mesh, bands at 16 k-points): 13 s on 4 vCPUs (Intel Xeon).", "Together these used 6.4 vCPU-minutes."]}}